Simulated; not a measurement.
{"formula": "C12H14CoN4O5Se2", "space_group": "P-1", "property": "magnetic ground state among collinear orders", "method": {"name": "r²SCAN+rVV10", "program": "dft", "known_error": "On insulators without a U in our tests, it told rightly whether a magnet has a net moment or is an antiferromagnet in 124 of 135, missed measured ordered moments by 0.4 μB on average, and gave an order to 9 of 22 that really have none. Its competing phases and elements may have used any of our builds. Put on one zero, their energies agreed within 0.13 meV per atom in nine of ten, but about one magnetic run in fifty ended in another state."}, "notes": ["The moments are spins alone, and a site's is that within a sphere whose radius is about 0.4 of its atom's shortest bond.", "A label such as O5 counts that element's sites, in the structure's order.", "Without a U, the gap in r²SCAN+rVV10 of a compound with moments on an open d shell can be several times too narrow."], "caution": "Some of these results are doubtful; see the notes after them.", "structure": {"cell": {"a": 7.154, "b": 9.688, "c": 11.965, "alpha": 83.69, "beta": 79.9, "gamma": 84.03}, "sites": [["Co", "2i", 0.2352, 0.2099, 0.4673], ["C", "2i", 0.0727, 0.7298, 0.3177], ["C", "2i", 0.0961, 0.0694, 0.2094], ["C", "2i", 0.0843, 0.313, 0.2028], ["C", "2i", 0.1586, 0.0745, 0.0937], ["C", "2i", 0.1503, 0.3221, 0.0876], ["C", "2i", 0.1908, 0.2022, 0.0293], ["C", "2i", 0.2651, 0.21, 0.9069], ["C", "2i", 0.2614, 0.3362, 0.8381], ["C", "2i", 0.3433, 0.0909, 0.8532], ["C", "2i", 0.3293, 0.3413, 0.723], ["C", "2i", 0.4069, 0.0994, 0.7376], ["C", "2i", 0.479, 0.748, 0.7632], ["O", "2i", 0.0162, 0.1795, 0.3753], ["O", "2i", 0.1908, 0.4248, 0.4282], ["O", "2i", 0.2656, 0.6091, 0.5577], ["O", "2i", 0.2664, 0.9895, 0.5112], ["O", "2i", 0.4517, 0.228, 0.5619], ["N", "2i", 0.0314, 0.2254, 0.605], ["N", "2i", 0.0623, 0.1877, 0.262], ["N", "2i", 0.3972, 0.2231, 0.6748], ["N", "2i", 0.4343, 0.2151, 0.3261], ["H", "2i", 0.0531, 0.4022, 0.252], ["H", "2i", 0.0734, -0.0254, 0.2647], ["H", "2i", 0.1595, 0.9394, 0.5528], ["H", "2i", 0.1611, 0.6804, 0.5764], ["H", "2i", 0.1835, -0.0239, 0.0561], ["H", "2i", 0.1744, 0.4249, 0.0454], ["H", "2i", 0.2039, 0.4928, 0.4824], ["H", "2i", 0.2565, 0.4636, 0.3553], ["H", "2i", 0.207, 0.4343, 0.8719], ["H", "2i", 0.3558, -0.0115, 0.8993], ["H", "2i", 0.3714, 0.6594, 0.5154], ["H", "2i", 0.3658, 0.9192, 0.4823], ["H", "2i", 0.3279, 0.4362, 0.666], ["H", "2i", 0.4634, 0.0104, 0.6914], ["Se", "2i", 0.232, 0.6684, 0.1989], ["Se", "2i", 0.3519, 0.7001, 0.9006]], "relaxed_in": "r²SCAN+rVV10", "starting_structure": "a measured one from the Crystallography Open Database"}, "values": {"magnetic_order": "antiferromagnetic", "kind_of_order_is_decided_in_this_method": true, "net_moment_μB_per_formula_unit": 0.0, "site_moments_μB": {"Co": [2.54, -2.54], "O5": [0.03, -0.03]}, "list_of_orders": [{"order": "the ground state's order (spins opposed in all of the Co–Co pairs at 5.35 Å, all at 5.45 Å and none at 6.30 Å)", "energy_meV_per_magnetic_atom": -2.6}, {"order": "spins opposed in all of the Co–Co pairs at 5.35 Å, none at 5.45 Å and none at 6.30 Å", "energy_meV_per_magnetic_atom": -2.4}, {"order": "spins opposed in none of the Co–Co pairs at 5.35 Å, all at 5.45 Å and none at 6.30 Å", "energy_meV_per_magnetic_atom": -2.4}, {"order": "spins opposed in none of the Co–Co pairs at 5.35 Å, all at 5.45 Å and all at 6.30 Å", "energy_meV_per_magnetic_atom": -2.4}, {"order": "parallel spins", "energy_meV_per_magnetic_atom": 0}]}, "ground_state": {"method": "r²SCAN+rVV10", "program": "dft", "energy_above_hull_meV_per_atom": 312}, "notes_on_the_results": {"notes": ["By their coarse meshes of k-points, the list's energies can be several meV off.", "Spins are opposed in all of the Co–Co pairs at 5.35 Å and in all at 5.45 Å. The spins form (0 1 −1) layers 3.5 to 3.7 Å apart, two up and two down.", "This is the lowest state found from 22 collinear starts. The list's distances and energies, per Co, are from rougher runs with fewer k-points, on the structure relaxed from parallel spins. With the full k-points, and relaxed only where that promised a gain, this state lies 1.6 meV per Co below parallel spins. Relaxing this order promised next to no gain, so its structure is the one to which the parallel start relaxed. The list leaves out further states, from −2.3 up."]}}